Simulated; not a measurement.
{"formula": "Ag5ZnAl6", "space_group": "Cmmm", "property": "optical response and colour of a metal", "method": {"name": "r²SCAN", "program": "dft", "known_error": "In our tests on 21 metals, its reflectance near 633 nm missed the measured one by 4 percentage points in the median, but by 19 to 28 in copper, TiN and AuAl₂, and in an earlier test by 38 in VN."}, "notes": ["The spectrum is that of independent particles, without local fields or spin–orbit coupling. The free electrons' damping isn't calculated, but taken as 0.1 eV. The transitions between bands are smeared by 0.1 eV, and their lifetimes, which would smooth peaks and dips, are left out.", "A reflectance is a flat surface's at normal incidence, and the colour is that of its mirror reflection in daylight. They and ε are means over polarisations. The film is free-standing and has that mean ε, and the sunlight is AM1.5G. The sphere is far smaller than the wavelength, and a value for a range is a mean over photon energy.", "r²SCAN puts the filled d bands of Ag too high, so any transitions from them begin too low, in a true metal by some tenths of an eV.", "The lowest plasmon is taken as the first energy at which ε₁ rises through zero with an ε₂ under 2, or under 5 if that zero is sharp. The strongest peak of energy loss can lie far higher. Over 8 eV ε₁ often grazes zero, so the plasmon can be many eV wide, and another zero could have counted. Its energy hasn't been tested against measurement."], "values": {"unscreened_plasma_energy_of_free_electrons_eV": 7.87, "least_unscreened_plasma_energy_over_polarisations_eV": 7.72, "polarisation_of_plasmon_and_onset": "none, as they are those of the mean ε", "lowest_plasmon_eV": 14.53, "interband_onset_eV": null, "reflectance_percent": {"450 nm": 67, "550 nm": 77, "633 nm": 85, "650 nm": 86}, "permittivity_at_633_nm": {"ε1": -23, "ε2": 11}, "interband_ε2": {"0.5 eV": 145, "0.75 eV": 77, "1 eV": 39, "1.25 eV": 24, "1.5 eV": 17, "2 eV": 9.8, "3 eV": 11, "5 eV": 2.6}, "plasmonic_quality_−ε1/ε2_at_633_nm": 2.1, "colour_CIELAB": {"L*": 91, "a*": 2, "b*": 8, "C*": 8}, "sunlight_absorbed_by_an_opaque_piece_percent": 16, "daylight_through_a_10_nm_film_percent": 27, "width_of_hyperbolic_range_eV": 0.0, "absorption_of_a_small_sphere_in_water_um2_per_um3": {"400 to 700 nm": 14, "700 to 1350 nm": 1.2}, "mean_interband_ε2_from_800_to_2500_nm": 53}, "structure": {"cell": {"a": 4.036, "b": 12.139, "c": 8.024}, "sites": [["Ag", "2a", 0, 0, 0], ["Ag", "4i", 0, 0.333, 0], ["Ag", "4j", 0, 0.3364, 0.5], ["Zn", "2d", 0, 0, 0.5], ["Al", "4l", 0, 0.5, 0.2528], ["Al", "8n", 0, 0.1655, 0.2531]], "relaxed_in": "r²SCAN", "starting_structure": "a calculated one from the Alexandria database"}, "ground_state": {"method": "r²SCAN", "program": "dft", "energy_above_hull_meV_per_atom": 78, "magnetic_order": "none"}, "notes_on_the_results": {"notes": ["The free electrons' plasma energy is 7.87 eV (8.2 along a, 7.7 along b and 7.7 along c). With the transitions between bands, the lowest plasmon lies at 14.53 eV, where the mean ε₁ rises through zero and ε₂, with the free electrons' part, is 0.89.", "The mean ε₂ of the transitions between bands is already over 1 at 0.3 eV, the lowest energy that is looked at, so no onset is given. A clear window, in which it stays under 1 just above the plasmon, is looked for only where the plasmon lies under 5 eV.", "At 633 nm, depending on the polarisation, it reflects 83% along a, 85% along b and 86% along c, a contrast of 3 points.", "The absorption of a small sphere of it in water has no strong, clear peak between 0.5 and 5 eV, but rises to 186 μm² per μm³ by 5 eV. The sphere's plasmon needs ε₁ near −3.5 and a small ε₂.", "The remaining notes are on the crystal's structure and ground state.", "The crystal's relaxation began in space group P2/m with 12 atoms in the primitive cell, and ended within 0.03 Å of the higher symmetry of space group Cmmm."]}, "run_times": {"this_property": ["r²SCAN single point with independent-particle optics (12 atoms, 320 k-points, 124 bands, k·p interpolation between the k-points): 73 s on 16 vCPUs (Intel Xeon)."]}}